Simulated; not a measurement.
{"formula": "Rb3Cr2NpSe6", "space_group": "C2/m", "property": "Mössbauer parameters", "of": {"nucleus": "237Np"}, "method": {"name": "r²SCAN+rVV10", "program": "dft", "known_error": "In our tests its isomer shifts missed 6 measured ones by 6 mm/s on average, of a range of 92."}, "notes": ["The parameters are for atoms at rest. They are calculated with harder PAW data than usual. Velocities are for the γ ray of 59.54 keV. The coupling is eQVzz, for the ground level's tabulated quadrupole moment Q of +3886 mb (Stone, IAEA, INDC(NDS)-0833, 2021).", "The isomer shift is against NpAl₂, from the density at the nucleus by a straight line that is fitted to the measured shifts of 6 sites. So few sites, of which only one is in a metal, make the known error itself unsure. The one of Np(VI) was missed by 16 mm/s when it was left out of the fit. We haven't compared this nucleus's calculated couplings with measured ones.", "Spin–orbit coupling is left out, which can move the gradients at and beside Np. In our tests it moved some heavy elements' by next to nothing, and Bi's in Bi₂Se₃ by over half.", "The gradients are those of the magnetic state, whose order, uneven filling of the orbitals or slight distortion can give a site a gradient or an asymmetry that the structure's symmetry forbids.", "The remaining notes are on the crystal's structure and ground state.", "A partly filled 5f shell has several states in r²SCAN, and a calculation can end in one that is up to 0.1 eV per atom above the lowest, with another gap and another ranking of the magnetic orders.", "The ground state's moments on neptunium are the spins alone, without the orbital moments that spin–orbit coupling brings. The real moments on neptunium, and their order, may be quite different, or they may vanish.", "r²SCAN puts the filled 5f levels of neptunium too high and the empty ones too low, so the real gap may be much wider than r²SCAN's.", "With spin–orbit coupling a gap in r²SCAN+rVV10 is usually too narrow, so it needn't be nearer the real one than the gap without.", "r²SCAN+rVV10 can choose the wrong magnetic order, or give one to a crystal that really has none."], "caution": "The crystal's structure or ground state is in some doubt; see the notes after the results.", "values": {"sites": {"Np": {"isomer_shift_mm_per_s": 15, "quadrupole_coupling_mm_per_s": null}}}, "structure": {"cell": {"a": 6.866, "b": 11.885, "c": 8.203, "beta": 106.35}, "sites": [["Rb", "2a", 0, 0, 0], ["Rb", "4g", 0, 0.3425, 0], ["Cr", "4h", 0, 0.167, 0.5], ["Np", "2d", 0, 0.5, 0.5], ["Se", "4i", 0.1981, 0, 0.6824], ["Se", "8j", 0.2438, 0.3184, 0.6858]], "relaxed_in": "r²SCAN+rVV10", "starting_structure": "a calculated one from the Alexandria database"}, "ground_state": {"method": "r²SCAN+rVV10", "program": "dft", "energy_above_hull_meV_per_atom": 44, "magnetic_order": "ferromagnetic", "kind_of_order_is_decided_in_this_method": false}, "notes_on_the_results": {"notes": ["At Np the calculation gives a quadrupole coupling eQVzz of +24.75 mm/s, from Vzz = +12.6 at 62° to its shortest bond (to Se) and η = 0.13, with Vzz in 10²¹ V/m².", "No quadrupole coupling is given as a value, since the f shell may be partly filled, and this calculation can't be relied on for which of its orbitals are filled.", "No hyperfine field is given, since at Np it usually comes mostly from the 5f electrons' orbital moment, which needs spin–orbit coupling.", "The remaining notes are on the crystal's structure and ground state.", "The magnetic order is undecided, since the lowest states are too close to rank with confidence.", "The gap depends on the order: in r²SCAN+rVV10 and on the same k-points, another state, with opposed spins and no net moment, has a gap that is 0.12 eV wider."]}, "run_times": {"this_property": ["r²SCAN+rVV10 single point with electric field gradients (12 atoms, 128 k-points, spin-polarised, 800 eV cutoff): 3.9 min on 16 vCPUs (Intel Xeon)."]}}